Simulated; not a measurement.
{"material": "amorphous Si₆₁Ti₁₈P₁₄Zr₇ oxide", "nominal_atomic_percent": {"O": 67.43, "P": 4.56, "Si": 19.87, "Ti": 5.86, "Zr": 2.28}, "how_its_cells_were_made": "The learned potential PET-MAD-S 1.6 cooled 6 melts of about 99 atoms (starting temperature 3600 to 4200 K) at 79 to 92 K/ps, with its pressure corrected to DFT's, to 45% of their starting temperature, and then to 300 K in a few ps. VASP, in r²SCAN+rVV10 without spin, then relaxed each glass's atoms and volume at 0 K. Springs kept the hot anions from pairing. So fast a quench leaves more disorder than a real glass has, and the composition may really crystallise or unmix.", "cell": "Number 1 of 6. One cell's values scatter about the glass's.", "atoms_in_the_cell": {"O": 66, "P": 4, "Si": 20, "Ti": 6, "Zr": 2}, "structure": {"method": "A learned potential's quench, last relaxed in r²SCAN+rVV10 by our DFT code.", "cubic_cell_side_angstrom": 11.248, "positions_angstrom": {"O": [[3.54, 1.7, 3.64], [3.05, 4.57, 1.01], [10.49, 8.48, 3.18], [9.28, 10.81, 3.19], [8.92, 3.2, 8.28], [0.14, 5.81, 4.98], [6.4, 4.4, 9.61], [1.27, 6.97, 7.29], [7.41, 11.07, 5.74], [7.56, 2.55, 5.58], [9.82, 3.93, 5.87], [7.98, 5.22, 6.87], [5.66, 9.39, 2.17], [6.95, 1.38, 7.8], [3.97, 6.65, 2.23], [2.95, 7.03, 9.49], [2.28, 2.26, 7.98], [3.7, 3.34, 5.62], [3.24, 0.34, 9.58], [9.33, 0.62, 8.69], [1.52, 4.89, 10.19], [1.95, 6.82, 0.66], [7.84, 6.85, 8.94], [0.62, 3.4, 0.94], [7.67, 9.06, 7.44], [7.3, 9.18, 0.29], [2.29, 9.58, 5.8], [7.98, 7.9, 2.94], [5.47, 10.74, 0.03], [1.13, 1.13, 2.66], [0.25, 10.58, 7.4], [0.09, 10.45, 4.73], [5.29, 1.3, 5.59], [10.52, 5.28, 8.02], [4.1, 8.5, 4.42], [9.14, 9.22, 5.33], [2.73, 10.4, 3.47], [3.41, 4.76, 7.76], [8.13, 4.36, 3.57], [10.24, 6.2, 2.51], [1.73, 5.63, 2.8], [5.65, 3.36, 3.83], [2.47, 2.46, 10.63], [6.47, 6.19, 1.86], [3.78, 5.88, 5.7], [0.29, 7.09, 9.7], [1.75, 0.9, 5.81], [5.66, 4.4, 6.7], [5.29, 6.82, 7.96], [9.53, 1.68, 1.73], [5.14, 2.32, 10.77], [7.26, 0.06, 1.64], [11.05, 3.47, 3.65], [11.07, 1.86, 7.22], [6.58, 8.59, 5.06], [3.31, 0.58, 1.33], [1.69, 8.16, 3.84], [9.98, 7.77, 7.63], [9.54, 7.93, 0.73], [9.5, 10.57, 0.54], [1.18, 3.58, 5.87], [6.84, 3.62, 0.96], [9.09, 9.1, 9.63], [7.66, 2.09, 10.22], [6.24, 5.77, 4.39], [0.61, 0.87, 9.51]], "P": [[2.76, 9.11, 4.34], [4.16, 4.59, 6.42], [6.38, 10.12, 1.1], [2.78, 5.97, 1.71]], "Si": [[8.2, 1.82, 8.72], [2.11, 1.47, 9.37], [6.82, 1.25, 6.17], [10.87, 0.61, 8.24], [1.06, 10.68, 5.98], [9.34, 4.42, 7.33], [8.91, 0.21, 1.77], [9.36, 7.54, 2.3], [6.53, 3.18, 10.7], [11.17, 4.2, 5.07], [2.67, 0.65, 2.8], [8.91, 9.18, 11.2], [4.62, 2.4, 4.6], [11.16, 6.78, 8.12], [1.32, 2.21, 6.68], [7.62, 9.46, 5.87], [10.02, 9.75, 4.13], [8.6, 8.17, 8.39], [1.68, 6.51, 10.3], [1.9, 3.81, 0.07]], "Ti": [[6.58, 5.67, 8.27], [6.63, 4.6, 2.5], [4.23, 0.82, 11.05], [7.24, 4.34, 5.14], [0.44, 6.75, 3.51], [11.14, 2.39, 2.24]], "Zr": [[5.97, 7.54, 3.45], [3.28, 6.84, 7.54]]}}, "density": {"method": "The volume that VASP's r²SCAN+rVV10 gave after the learned potential's quench.", "known_error": "It was 4% from the measured density (root mean square) in 45 oxide glasses and dense films.", "g_per_cm3": 2.58}, "thermal_conductivity": {"method": "Calculated by the harmonic theory of Allen and Feldman, in r²SCAN+rVV10 without spin, by our plane-wave PAW DFT code. That relaxed the cell's atoms again at its volume, to 0.003 eV/Å, and found its force constants by perturbation theory, at 500 eV and Γ. They were interpolated to 4×4×4 wavevectors, with the long-ranged forces of the Born charges. A mode's diffusivity sums its couplings to the others by the heat flux, and we gave that sum's delta function a Gaussian's standard deviation of 1.5 meV, which is four spacings of the lower half of the modes. The modes have Bose–Einstein statistics, and the structure is frozen at every temperature. Anharmonicity, the long free paths of sound waves, any electrons' heat and a film's interfaces are left out.", "known_error": "It usually reads low, and it failed its check on films. For about 55 bulk oxide glasses at room temperature, it gave a median 0.8 of the measured value, and 0.65 to 1.1 for eight in ten. About a quarter of those were measured as diffusivities, which we multiplied by our own heat capacities. For 19 oxide and nitride films the median was 0.8 too, but that range was 0.5 to 1.6, and it predicted the changes between one laboratory's films no better than assuming none. In–Zn and In–Ga–Zn oxides read 0.45 to 0.75, and no oxide of Hf or Zr could be checked. Other temperatures are nearly unchecked, and the cold values can be much lower still, as Si₃N₄'s was at 100 K.", "cautions": ["Some of these results are doubtful; see the notes after them."], "at_300_k_w_per_m_k": 0.738, "along_x_y_and_z_at_300_k_w_per_m_k": [0.71, 0.68, 0.823], "by_temperature_w_per_m_k": {"100 K": 0.407, "150 K": 0.538, "200 K": 0.626, "250 K": 0.689, "300 K": 0.738, "400 K": 0.807, "500 K": 0.852, "600 K": 0.882}, "notes_on_the_results": {"cautions": ["In this cell, some interpolated modes away from Γ are imaginary, and are left out."]}}, "dielectric_response": {"method": "Perturbation theory in r²SCAN+rVV10 by our DFT code, on a shifted 2×2×2 mesh, with the ions' part from the harmonic modes at Γ. One soft mode can dominate that part in a cell.", "known_error": "These weren't themselves checked against measurements. In 356 oxide cells both constants were a median 2% above those of a method in VASP, whose static constant erred by about 25% against measured oxides. That one was 1.6 to 1.8 times too high for five of nine films with much La or Zr, and only 0.4 to 0.6 of the four highest measured constants, those of Nb₂O₅, SrTa₂O₆, LaLuO₃ and a bismuth borate.", "electronic_dielectric_constant": 2.59, "static_dielectric_constant": 5.63, "mean_born_charges_e": {"O": -1.76, "P": 3.65, "Si": 3.44, "Ti": 3.86, "Zr": 4.82}}, "run_times": ["r²SCAN+rVV10 relaxation, perturbation theory with a field and Allen–Feldman sums in our DFT code (98 atoms): 429 s on 16 vCPUs (AMD EPYC)."]}